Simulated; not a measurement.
{"formula": "Mg5CuAu4", "space_group": "P4/mmm", "property": "Mössbauer parameters", "of": {"nucleus": "197Au"}, "method": {"name": "r²SCAN", "program": "dft", "known_error": "Those of linear gold(I) were 11 to 38% too small, and those of square-planar gold(III) up to 1.9 mm/s off, most of all where the measured one is near zero."}, "notes": ["Spin–orbit coupling is left out, which can move the gradients at and beside Au. In our tests it moved some heavy elements' by next to nothing, and Bi's in Bi₂Se₃ by over half.", "The line was fitted to shifts from −1.47 to +2.45 mm/s, so one outside that range may be further off."], "caution": "Some of these results are doubtful; see the notes after them.", "values": {"sites": {"Au1": {"isomer_shift_mm_per_s": null, "quadrupole_splitting_mm_per_s": 0.09}, "Au2": {"isomer_shift_mm_per_s": null, "quadrupole_splitting_mm_per_s": -0.21, "Vzz_1e21_V_per_m2": -1.99, "asymmetry": 0, "Vzz_axis": "along c (towards a neighbouring Cu)"}}}, "structure": {"cell": {"a": 3.254, "c": 16.107}, "sites": [["Mg", "1a", 0, 0, 0], ["Mg", "2g", 0, 0, 0.2046], ["Mg", "2g", 0, 0, 0.4066], ["Cu", "1d", 0.5, 0.5, 0.5], ["Au", "2h", 0.5, 0.5, 0.1027], ["Au", "2h", 0.5, 0.5, 0.3078]], "relaxed_in": "r²SCAN", "starting_structure": "a calculated one from the Alexandria database"}, "ground_state": {"method": "r²SCAN", "program": "dft", "energy_above_hull_meV_per_atom": 25, "magnetic_order": "none"}, "notes_on_the_results": {"notes": ["The parameters are for atoms at rest. Velocities are for the γ ray of 77.3 keV. The splitting has the sign of eQVzz, for the ground level's tabulated quadrupole moment Q of +547 mb (Stone, IAEA, INDC(NDS)-0833, 2021). A site's number counts its element's sites in the structure's order.", "At Au1 the isomer shift comes out as +4.32 mm/s.", "At Au1, a coarser mesh of k-points changes the quadrupole splitting by 0.04 mm/s.", "So its gradient, in 10²¹ V/m², isn't given as a value: Vzz = +0.88 along c and η = 0.", "At Au2 the isomer shift comes out as +4.40 mm/s.", "At Au2, a coarser mesh of k-points changes the quadrupole splitting by 0.03 mm/s.", "By Löwdin's projections in the DFT code, Au1's d orbitals hold 9.83 electrons, and dxy + dx²−y² − (dxz + dyz)/2 − dz² is 0.00, with z along the axis of Vzz; Au2's d orbitals hold 9.83 electrons, and dxy + dx²−y² − (dxz + dyz)/2 − dz² is 0.00, with z along the axis of Vzz. These counts move charge from anions to cations, so they compare only between sites with like neighbours, and to about 0.03 electron. A positive imbalance makes Vzz more positive, but uneven p orbitals, which aren't counted, often outweigh it.", "The isomer shift is against a source in Pt, from the density at the nucleus by a straight line that is fitted to the measured shifts of 12 sites. It misses those by nearly a fifth of their range, so the shift isn't given as a value."]}, "run_times": {"this_property": ["r²SCAN single point with electric field gradients (10 atoms, 2,352 k-points): 54 s on 4 vCPUs (Intel Xeon).", "r²SCAN single point with electric field gradients on a coarser k-mesh as a check (10 atoms, 1,176 k-points): 52 s on 4 vCPUs (Intel Xeon).", "r²SCAN single point (10 atoms, 484 k-points): 24 s on 4 vCPUs (AMD EPYC).", "Together these used 8.7 vCPU-minutes."]}}